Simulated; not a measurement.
{"formula": "YMnW2O8", "space_group": "P-1", "property": "magnetic ground state among collinear orders", "method": {"name": "r²SCAN+U (U = 1.7 eV on Mn and 3 eV on W)", "program": "dft", "known_error": "On oxides and halides with a U in our tests, it told rightly whether a magnet has a net moment or is an antiferromagnet in 158 of 184, missed measured ordered moments by 0.3 μB on average, and gave an order to 10 of 11 that really have none. Its competing phases and elements may have used one too. Put on one zero, their energies agreed within 0.13 meV per atom in nine of ten, but about one magnetic run in fifty ended in another state."}, "notes": ["The moments are spins alone, and a site's is that within a sphere whose radius is about 0.4 of its atom's shortest bond. That holds only a third to three quarters of a 4d or 5d ion's spin.", "A label such as W1 counts that element's sites, in the structure's order.", "The values with spin–orbit coupling rest on a further run, with no atom moved and the spins started along c. All the others leave it out.", "The gap in r²SCAN+U may be too narrow, but a U on Mo or W can also open a gap in a crystal that is really a metal.", "The magnetic orders were compared without spin–orbit coupling, which is strong on W, and can change which is lowest."], "caution": "Some of these results are doubtful; see the notes after them.", "values": {"magnetic_order": "antiferromagnetic", "kind_of_order_is_decided_in_this_method": true, "net_moment_μB_per_formula_unit": 0.0, "site_moments_μB": {"Mn": [4.14, -4.14], "W1": [0.37, -0.37]}, "with_spin_orbit": {"sizes_of_spin_moments_μB": {"Mn": 4.14, "W": {"from": 0.01, "to": 0.37}}}, "without_it_on_the_same_k_points": {"sizes_of_spin_moments_μB": {"Mn": 4.14, "W": {"from": 0.01, "to": 0.37}}}, "list_of_orders": [{"order": "the ground state's order (spins opposed in half of the W1–W1 pairs at 3.30 Å, all of the Mn–W1 pairs at 3.69 Å, all at 3.87 Å and none of the Mn–Mn pairs at 6.31 Å)", "energy_meV_per_magnetic_atom": -29}, {"order": "spins opposed in half of the W1–W1 pairs at 3.30 Å, all of the Mn–W1 pairs at 3.69 Å, all at 3.87 Å and all of the Mn–Mn pairs at 6.31 Å", "energy_meV_per_magnetic_atom": -29}, {"order": "spins opposed in all of the W1–W1 pairs at 3.30 Å, none of the Mn–W1 pairs at 3.69 Å, all at 3.87 Å and all of the Mn–Mn pairs at 6.31 Å", "energy_meV_per_magnetic_atom": -28}, {"order": "parallel spins", "energy_meV_per_magnetic_atom": 0}]}, "structure": {"cell": {"a": 5.066, "b": 5.728, "c": 10.085, "alpha": 91.88, "beta": 94.62, "gamma": 91.03}, "sites": [["Y", "2i", 0.2226, 0.2945, 0.2383], ["Mn", "2i", 0.2521, 0.2848, 0.7647], ["W", "2i", 0.2493, 0.8168, 0.0091], ["W", "2i", 0.2512, 0.8185, 0.4961], ["O", "2i", 0.0258, 0.0561, 0.8808], ["O", "2i", 0.0429, 0.1036, 0.4028], ["O", "2i", 0.0876, 0.6241, 0.3716], ["O", "2i", 0.1329, 0.5865, 0.8788], ["O", "2i", 0.3789, 0.6238, 0.1425], ["O", "2i", 0.4025, 0.6289, 0.6142], ["O", "2i", 0.4599, 0.1066, 0.1006], ["O", "2i", 0.4621, 0.0986, 0.6067]], "relaxed_in": "r²SCAN+U (U = 1.7 eV on Mn and 3 eV on W)", "starting_structure": "a calculated one from the Materials Project"}, "ground_state": {"method": "r²SCAN+U", "program": "dft", "energy_above_hull_meV_per_atom": 31}, "notes_on_the_results": {"notes": ["By their coarse meshes of k-points, the list's energies can be several meV off.", "Spins are parallel out to 3.29 Å, and opposed in all of the W1–W1 pairs at 3.31 Å and in all of the Mn–W1 pairs at 3.34 Å. The spins form alternating (1 0 −1) layers, 1.2 to 2.2 Å apart. The pairs that O bridges at over 140° are Mn–O–W at 3.86 Å (144°), all opposed.", "This is the lowest state found from 28 collinear starts. The list's distances and energies, per magnetic atom, are from rougher runs with fewer k-points, on the structure relaxed from parallel spins. With the two compared states relaxed and with the full k-points, this state lies 31 meV per magnetic atom below parallel spins. In rougher runs, whose k-points may differ, another magnetic order has nearly the lowest one's energy, and a gap in r²SCAN+U that is about 0.3 eV narrower. The list leaves out further states, from −28 up. The atoms that count as magnetic here are all of the Mn and half of the W.", "The electrons with a U may settle in several states, and this is the lowest that a search found in this cell.", "A U works against bonds between atoms of Mo or W, and favours moments in their place: in our tests with r²SCAN, it removed the pairs of MoO₂'s measured structure, and took the real La₂Mo₂O₇ from 9 to 67 meV per atom above the hull. Here such atoms have moments and lie near enough to bond, so those moments, the structure and any gap may be false, and the crystal may seem more stable than it is."]}}